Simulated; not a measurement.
{"formula": "Ba2MoO3F4", "space_group": "Cc", "property": "Seebeck coefficient against doping and temperature", "of": {"carriers": "holes"}, "method": {"name": "Boltzmann equation at a constant relaxation time, on r²SCAN's bands with spin–orbit coupling", "program": "The DFT code and BoltzTraP2 26.3.1", "known_error": "In our only tests with gaps over 1 eV in r²SCAN, on three oxides and TiCoSb, whose gaps reach 2.2 eV, it fell short of all 14 measured coefficients, typically by a third."}, "notes": ["BoltzTraP2 interpolated the bands from 156 k-points that symmetry leaves distinct, and misses further points near the edges by about 1 meV.", "Each mass is that of one parabolic band with as many holes and the same conductivity or Seebeck coefficient.", "The values without an axis are for grains of all orientations side by side. In so low a symmetry the axes are the conductivity's principal ones, which are found anew at each doping and temperature.", "While one sign of carrier conducts, the coefficient depends on how the relaxation time changes with energy, and not on its length. The second set of values has scattering in proportion to the density of states, which in doped crystals missed measurements by more, nearly always falling short, and sometimes had the wrong sign.", "Doping only moves the Fermi level in the static crystal's bands, which is crude at 10²¹ per cm³. Phonon drag and polarons are left out, and whether the crystal can be so doped or so heated isn't calculated.", "The remaining notes are on the crystal's structure and ground state.", "In a wide-gap oxide of Ti, V, Nb, Ta, Mo or W, the gap in r²SCAN is typically 0 to 15% below the measured edge of absorption, by our tests."], "caution": "Some of these results are doubtful; see the notes after them.", "structure": {"cell": {"a": 11.421, "b": 9.428, "c": 7.198, "beta": 126.12}, "sites": [["Ba", "4a", 0, 0.1163, 0], ["Ba", "4a", 0.2072, 0.3214, 0.6803], ["Mo", "4a", 0.3839, 0.0343, 0.5581], ["O", "4a", 0.0587, 0.4085, 0.1787], ["O", "4a", 0.2834, 0.1823, 0.394], ["O", "4a", 0.3688, 0.061, 0.795], ["F", "4a", 0.0011, 0.1519, 0.3771], ["F", "4a", 0.1858, 0.0817, 0.8896], ["F", "4a", 0.3176, 0.464, 0.059], ["F", "4a", 0.4613, 0.1675, 0.1899]], "relaxed_in": "r²SCAN", "starting_structure": "a calculated one from the Materials Project"}, "values": {"net_doping_per_cm3": [1e+18, 1e+19, 1e+20, 1e+21], "seebeck_coefficient_microvolt_per_K": {"300 K": [775, 576, 378, 179], "600 K": [815, 617, 418, 217], "900 K": [843, 644, 446, 246]}, "seebeck_coefficient_with_scattering_by_density_of_states_microvolt_per_K": {"300 K": [776, 578, 380, 187], "600 K": [816, 618, 420, 218], "900 K": [836, 638, 439, 238]}, "seebeck_coefficient_by_axis_microvolt_per_K": {"best conducting": {"300 K": [772, 573, 374, 171], "600 K": [797, 599, 400, 196], "900 K": [822, 624, 425, 224]}, "second": {"300 K": [802, 604, 407, 222], "600 K": [866, 668, 469, 269], "900 K": [881, 683, 484, 283]}, "third": {"300 K": [771, 572, 376, 196], "600 K": [869, 670, 472, 277], "900 K": [896, 697, 499, 300]}}, "conductivity_over_relaxation_time_1e18_per_ohm_m_s": {"300 K": [0.0024, 0.024, 0.23, 2.2], "600 K": [0.0019, 0.019, 0.19, 1.8], "900 K": [0.0015, 0.015, 0.15, 1.4]}, "conductivity_over_relaxation_time_by_axis_1e18_per_ohm_m_s": {"best conducting": {"300 K": [0.0058, 0.058, 0.57, 5.5], "600 K": [0.0042, 0.042, 0.41, 3.9], "900 K": [0.003, 0.03, 0.3, 2.8]}, "second": {"300 K": [0.0008, 0.008, 0.079, 0.77], "600 K": [0.00091, 0.0091, 0.092, 0.94], "900 K": [0.00089, 0.0089, 0.089, 0.89]}, "third": {"300 K": [0.00052, 0.0052, 0.051, 0.45], "600 K": [0.00052, 0.0052, 0.052, 0.53], "900 K": [0.00053, 0.0053, 0.053, 0.53]}}, "fermi_level_below_the_valence_band_top_eV": {"300 K": [-0.18, -0.12, -0.06, 0.01], "600 K": [-0.41, -0.29, -0.17, -0.04], "900 K": [-0.64, -0.47, -0.29, -0.1]}, "conductivity_mass_in_electron_masses": {"300 K": [12, 12, 12, 13], "600 K": [15, 15, 15, 16], "900 K": [19, 19, 19, 20]}, "seebeck_mass_in_electron_masses": {"300 K": [8.8, 8.8, 8.8, 8.0], "600 K": [6.0, 6.0, 6.0, 5.6], "900 K": [5.0, 5.0, 5.0, 4.7]}, "highest_power_factor_over_relaxation_time_1e10_W_per_m_K2_s": {"300 K": 7.1, "600 K": 8.4, "900 K": 8.5}, "doping_at_that_power_factor_per_cm3": {"300 K": 9e+20, "600 K": 1e+21, "900 K": 1e+21}, "seebeck_coefficient_at_that_power_factor_microvolt_per_K": {"300 K": 186, "600 K": 217, "900 K": 246}, "gap_of_these_bands_eV": 3.63}, "ground_state": {"method": "r²SCAN", "program": "dft", "energy_above_hull_meV_per_atom": 0, "magnetic_order": "none"}, "notes_on_the_results": {"notes": ["The holes are so heavy that they may hop rather than move in bands, which the calculation assumes.", "The bands have a gap of 3.63 eV, against a gap of 3.64 eV without spin–orbit coupling.", "Within 0.3 eV of their top, the valence bands have maxima at the zone-boundary point k = (0, 1, 0) (one valley), at Γ (one valley, 0.07 eV lower), at Γ (one valley, 0.22 eV lower) and at the zone-boundary point k = (1, 0, −0.5) (one valley, 0.26 eV lower). Here k is in the reciprocal axes of the conventional cell. Valleys with a barrier of under 15 meV between them count as one.", "The highest power factor is sought among the dopings of 10¹⁷ to 10²¹ per cm³ that give the coefficient the carriers' own sign, and leave the Fermi level within 0.5 eV of the gap. At 600 and 900 K it is still rising at one of those limits."]}, "run_times": {"this_property": ["r²SCAN+SOC single point with band energies, 2 runs (20 atoms, 32 k-points): 49 s (bands at 44 k-points) and 59 s (bands at 144 k-points) on 16 vCPUs.", "BoltzTraP2, band interpolation and Boltzmann transport (20 atoms, 48 bands, 156 irreducible k-points): 10 s on 4 vCPUs (AMD EPYC).", "BoltzTraP2, band interpolation and search for valleys (20 atoms, 48 bands, 156 irreducible k-points): 3 s on 4 vCPUs (AMD EPYC).", "Together these used 30 vCPU-minutes."]}}